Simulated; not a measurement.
{"formula": "LaRhAu2", "space_group": "I4/mmm", "property": "optical response and colour of a metal", "method": {"name": "r²SCAN", "program": "dft", "known_error": "In our tests on 21 metals, its reflectance near 633 nm missed the measured one by 4 percentage points in the median, but by 19 to 28 in copper, TiN and AuAl₂, and in an earlier test by 38 in VN."}, "notes": ["The spectrum is that of independent particles, without local fields or spin–orbit coupling. The free electrons' damping isn't calculated, but taken as 0.1 eV. The transitions between bands are smeared by 0.1 eV, and their lifetimes, which would smooth peaks and dips, are left out.", "A reflectance is a flat surface's at normal incidence, and the colour is that of its mirror reflection in daylight. They and ε are means over polarisations. The film is free-standing and has that mean ε, and the sunlight is AM1.5G. The sphere is far smaller than the wavelength, and a value for a range is a mean over photon energy.", "r²SCAN puts the filled d bands of Au too high, so any transitions from them begin too low, in a true metal by some tenths of an eV. r²SCAN misplaces the f levels of La, so the transitions from or to them are unreliable.", "The lowest plasmon is taken as the first energy at which ε₁ rises through zero with an ε₂ under 2, or under 5 if that zero is sharp. The strongest peak of energy loss can lie far higher. Over 8 eV ε₁ often grazes zero, so the plasmon can be many eV wide, and another zero could have counted. Its energy hasn't been tested against measurement."], "values": {"unscreened_plasma_energy_of_free_electrons_eV": 3.7, "polarisation_of_plasmon_and_onset": "none, as they are those of the mean ε", "lowest_plasmon_eV": 11.42, "interband_onset_eV": 0.31, "reflectance_percent": {"450 nm": 51, "550 nm": 51, "633 nm": 55, "650 nm": 55}, "permittivity_at_633_nm": {"ε1": 5.4, "ε2": 31}, "interband_ε2": {"0.5 eV": 9.1, "0.75 eV": 19, "1 eV": 17, "1.25 eV": 19, "1.5 eV": 23, "2 eV": 29, "3 eV": 14, "5 eV": 10}, "colour_CIELAB": {"L*": 77, "a*": 3, "b*": 2, "C*": 3}, "sunlight_absorbed_by_an_opaque_piece_percent": 48, "daylight_through_a_10_nm_film_percent": 19, "width_of_hyperbolic_range_eV": 0.0, "absorption_of_a_small_sphere_in_water_um2_per_um3": {"400 to 700 nm": 12, "700 to 1350 nm": 3.9}, "mean_interband_ε2_from_800_to_2500_nm": 18}, "structure": {"cell": {"a": 4.035, "c": 9.734}, "sites": [["La", "2a", 0, 0, 0], ["Rh", "2b", 0, 0, 0.5], ["Au", "4d", 0, 0.5, 0.25]], "relaxed_in": "r²SCAN", "starting_structure": "a calculated one from the Alexandria database"}, "ground_state": {"method": "r²SCAN", "program": "dft", "energy_above_hull_meV_per_atom": 87, "magnetic_order": "none"}, "notes_on_the_results": {"notes": ["The mean ε₁ first rises through zero at 0.59 eV, but with an ε₂ of 20 that is too damped to count as a plasmon. The lowest zero that is sharp, or has little loss, is the plasmon at 11.42 eV.", "Up to 8 eV, the mean ε₂ of the transitions between bands has local peaks of 31 at 1.9 eV and 5.7 at 7.3 eV. It first reaches 1 at 0.31 eV. A clear window, in which it stays under 1 just above the plasmon, is looked for only where the plasmon lies under 5 eV.", "At 633 nm, by axis, ε is 5.5 + 39i across c and 5.1 + 13i along c. Depending on the polarisation, it reflects 62% across c and 42% along c, a contrast of 20 points.", "The absorption of a small sphere of it in water has no strong, clear peak between 0.5 and 5 eV, but rises to 50 μm² per μm³ by 5 eV. The sphere's plasmon needs ε₁ near −3.5 and a small ε₂.", "From 6.03 eV to 7.37 eV, ε₁ is negative for one polarisation and positive for another, and that is the widest of several such stretches. But to count as hyperbolic it has to be larger in size than ε₂ in both, and no such range is 0.05 eV wide. Within that stretch it comes nearest at 6.56 eV, where ε is −2.5 + 4.6i across c and 1.6 + 5.5i along c."]}, "run_times": {"this_property": ["r²SCAN single point with independent-particle optics (4 atoms, 864 k-points, 75 bands, k·p interpolation between the k-points): 33 s on 4 vCPUs (AMD EPYC)."]}}